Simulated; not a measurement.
{"formula": "CrTiVS4", "space_group": "Cm", "property": "altermagnetism and spin splitting", "method": {"name": "r²SCAN", "program": "dft", "known_error": "Its classing of a given order agreed with a second analysis for all 137 antiferromagnets in our tests, so it is as sure as the calculated order and structure."}, "notes": ["These values belong to the calculated collinear order, which may well not be the real one, and another order would have others.", "In the calculated order, spins are opposed in all of the Ti–V pairs at 2.90 Å and in all of the Cr–V pairs at 3.01 Å. The real crystal's pattern can be another.", "The remaining notes are on the crystal's structure and ground state.", "r²SCAN can choose the wrong magnetic order, or give one to a crystal that really has none."], "caution": "The crystal's structure or ground state is in some doubt; see the notes after the results.", "values": {"is_altermagnet": false, "largest_spin_moment_within_a_sphere_μB": 2.61}, "structure": {"cell": {"a": 12.808, "b": 3.474, "c": 6.031, "beta": 117.1}, "sites": [["Cr", "2a", 0, 0, 0], ["Ti", "2a", 0.4828, 0, 0.4402], ["V", "2a", 0.7367, 0, 0.7228], ["S", "2a", 0.1089, 0, 0.7526], ["S", "2a", 0.3775, 0, 0.7042], ["S", "2a", 0.6203, 0, 0.2635], ["S", "2a", 0.8637, 0, 0.1682]], "relaxed_in": "r²SCAN", "starting_structure": "a calculated one from the Open Quantum Materials Database"}, "ground_state": {"method": "r²SCAN", "program": "dft", "energy_above_hull_meV_per_atom": 32, "magnetic_order": "antiferromagnetic"}, "notes_on_the_results": {"notes": ["It isn't an altermagnet, since a translation takes one spin's atoms to the other's, which makes the two spins' bands the same at every k-point. None of the orders that were searched is one.", "The remaining notes are on the crystal's structure and ground state.", "Calculated moments can open a gap as narrow as this crystal's in one that is really a metal, as r²SCAN's do in TaSe₂, though a real gap may also be wider."]}}